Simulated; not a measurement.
{"formula": "YSc2Pd2", "space_group": "P4/mbm", "property": "relaxed structure and formation energy", "method": {"name": "r²SCAN", "program": "dft", "known_error": "On alloys and other crystals with few anions or none in our tests, it missed measured formation enthalpies by 0.05 eV per atom and volumes by 1.5% on average. Its competing phases and elements may have used any of our builds. Put on one zero, their energies agreed within 0.13 meV per atom in nine of ten, but about one magnetic run in fifty ended in another state."}, "notes": ["A learned potential took the relaxation's first steps, and DFT finished it. No distortion of lower symmetry was looked for, except any that an order of spins or orbitals brings, so the crystal may be unstable against one.", "The hull is built from a list of measured and predicted phases of these elements, in the same method. Most of those were relaxed by a learned potential and then loosely by DFT, which in a few left the potential's cell as it was.", "In our tests the cohesive energies of 22 transition metals missed by 0.4 eV per atom on average, and a compound carries its elements' errors in proportion.", "The states at the Fermi level are averaged over about 0.1 eV.", "The formation energy is relative to hcp Y (ferromagnetic in r²SCAN, unlike the real metal; the moments lower that metal by about 40 meV per Y atom), hcp Sc (ferromagnetic in r²SCAN, unlike the real metal; the moments lower that metal by about 40 meV per Sc atom) and fcc Pd (ferromagnetic in r²SCAN, unlike the real metal; the moments lower that metal by about 10 meV per Pd atom).", "Our list of phases has no other structure of this formula, so none was compared."], "values": {"formation_energy_eV_per_atom": -0.667, "energy_above_hull_meV_per_atom": 99, "cohesive_energy_eV_per_atom": 4.74, "band_gap_eV": 0.0, "states_at_fermi_level_per_eV_per_atom": 0.86, "unenhanced_sommerfeld_coefficient_mJ_per_K2_per_mol_of_atoms": 2.02, "density_g_per_cm3": 6.15, "volume_Å3_per_atom": 21.14, "magnetic_order": "none", "dimensions_of_bonding": 3, "is_polar": false, "nearest_neighbours_Å": {"Sc–Pd": 2.87, "Y–Pd": 2.94}, "neighbours": {"Y": "4 Pd at 2.94 Å, 8 Sc at 3.40 Å and 2 Y at 3.71 Å", "Sc": "6 Pd (4 at 2.87 and 2 at 2.91 Å), 1 Sc at 3.31 Å and 4 Y at 3.40 Å", "Pd": "6 Sc (4 at 2.87 and 2 at 2.91 Å), 1 Pd at 2.88 Å and 2 Y at 2.94 Å"}, "lowest_mixture_of_other_formulas": [{"formula": "Sc2Pd", "space_group": "Fd-3m", "share_of_atoms": 0.6, "formation_energy_eV_per_atom": -0.662, "structure_is_from": "the Materials Project"}, {"formula": "YPd", "space_group": "Cmcm", "share_of_atoms": 0.4, "formation_energy_eV_per_atom": -0.921, "structure_is_from": "the Materials Project"}], "energy_above_that_mixture_meV_per_atom": 99}, "structure": {"cell": {"a": 7.548, "c": 3.71}, "sites": [["Y", "2a", 0, 0, 0], ["Sc", "4h", 0.1552, 0.6552, 0.5], ["Pd", "4g", 0.3653, 0.8653, 0]], "relaxed_in": "r²SCAN", "before_relaxation": {"source": "a calculated one from the Alexandria database", "space_group": "P4/mbm", "cell": {"a": 7.665, "c": 3.626}, "sites": [["Y", "2a", 0, 0, 0], ["Sc", "4h", 0.1557, 0.6557, 0.5], ["Pd", "4g", 0.3655, 0.8655, 0]]}}, "notes_on_the_results": {"notes": ["No lower state came from starting with parallel or opposed spins."]}, "run_times": {"relaxation_and_ground_state": ["The learned potential PET-MAD, first guess at the structure, which DFT may not use (10 atoms): 14 s on 4 vCPUs (AMD EPYC).", "r²SCAN single point, 12 runs (10 atoms): from 13 s (160 k-points, light settings) to 49 s (160 k-points, spin-polarised, light settings) on 4 vCPUs (Intel Xeon), summing to 5.0 min.", "r²SCAN single point, 6 runs (spin-polarised, light settings): from 11 s to 34 s (both of those: 20 atoms, 96 k-points) on 16 vCPUs, summing to 2.0 min.", "r²SCAN relaxation (10 atoms, 180 k-points, 5 steps): 25 s on 4 vCPUs (Intel Xeon).", "r²SCAN single point with band energies (10 atoms, 216 k-points, bands at 128 k-points): 9 s on 16 vCPUs (AMD EPYC).", "Together these used 57 vCPU-minutes."]}}